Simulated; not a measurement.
{"formula": "Ru2TiGe", "space_group": "Fm-3m", "property": "quasiparticle band gap", "method": {"name": "G₀W₀ from HSE06 with the DFT code's correction for the incomplete basis, without phonons or spin–orbit coupling", "program": "The DFT code, with the basis correction from", "known_error": "In our tests on 25 compounds of Ti, V or Cr, G₀W₀ from HSE06 with the basis correction and the self-energy's diagonal alone missed 5 measured band gaps by 0.7 eV on average (by 19% in the median) and by 1.2 at worst, and was always too wide. It lay from 0 to 2.92 eV above the 20 measured optical gaps, which excitons can lower, and differed from them by 42% in the median. Spin–orbit coupling was left out of those tests."}, "structure": {"cell": {"a": 6.039}, "sites": [["Ru", "8c", 0.25, 0.25, 0.25], ["Ti", "4a", 0, 0, 0], ["Ge", "4b", 0.5, 0.5, 0.5]], "relaxed_in": "r²SCAN", "starting_structure": "a calculated one from the Materials Cloud three-dimensional crystals database, as copied in the data set Massive Atomic Diversity"}, "values": {"band_gap_eV": 0.33, "gap_type": "indirect", "valence_top_at": "Γ", "conduction_bottom_at": "X", "least_direct_gap_eV": 0.71, "least_direct_gap_at": "Γ", "numerical_error_eV": 0.25, "quasiparticle_weight_at_valence_top": 0.78, "quasiparticle_weight_at_conduction_bottom": 0.75, "gap_between_the_same_states_in_HSE06_eV": 0.69, "gap_between_the_same_states_with_bare_exchange_eV": 6.9}, "ground_state": {"method": "r²SCAN", "program": "dft", "energy_above_hull_meV_per_atom": 0, "band_gap_eV": 0.07, "magnetic_order": "none"}, "notes_on_the_results": {"notes": ["On 216 k-points, with the screening and the empty bands cut off at 100 eV, G₀W₀'s gap is an unconverged 0.22 eV between the final edge states. Extrapolating the mesh, from 128 and 216 points, changes that by 0.00 eV. The DFT code's own correction for the incomplete basis, taken from two further runs on that finer mesh, one without it and one with it and with the program's own choice of bands and screening cutoff, changes it by +0.11 eV. The numerical error is about ±0.25 eV, mostly from the basis. The basis's share of that error isn't measured for this crystal, but is taken as 40% of the correction, and at least 0.25 eV.", "The compact d levels of Ru and Ti converge very slowly with the basis in GW, so where they form a band edge, the gap rests on the DFT code's correction for that basis, and may be off by a few tenths of an eV. Its accuracy isn't established for Ru and Ti, where the error may be larger.", "Spin–orbit coupling changes r²SCAN's gap by under 0.02 eV.", "As is usual, this G₀W₀ takes only the self-energy's diagonal, and linearises the quasiparticle equation. The weights Z are from the runs without the basis correction.", "The DFT code gives the quasiparticle levels and their correction for the basis, and our own scripts extrapolate them in k-points and interpolate them onto a denser mesh of k-points."]}, "run_times": {"this_property": ["G₀W₀@HSE06 quasiparticle energies with their ground state, 2 runs (4 atoms, 154 bands, 100 eV screening cutoff): 31 s (128 k-points) and 41 s (6×6×6 k-mesh) on 4 vCPUs (AMD EPYC).", "r²SCAN single point with band energies (4 atoms, 9×9×9 k-mesh, bands at 20 k-points): 6 s on 4 vCPUs (AMD EPYC).", "G₀W₀@HSE06 quasiparticle energies without the basis correction, with their ground state (4 atoms, 6×6×6 k-mesh, 154 bands, 100 eV screening cutoff): 43 s on 4 vCPUs (Intel Xeon).", "G₀W₀@HSE06 quasiparticle energies with the basis correction, with their ground state (4 atoms, 6×6×6 k-mesh, 126 bands, 100 eV screening cutoff): 53 s on 4 vCPUs (Intel Xeon).", "r²SCAN+SOC single point with band energies (4 atoms, 8×8×8 k-mesh, with a search for the band edges over many further k-points): 10 s on 4 vCPUs (AMD EPYC).", "Together these used 12 vCPU-minutes."]}}